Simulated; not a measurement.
{"material": "Cmcm CaAg(001) on P-3m1 TiTe₂(0001)", "family": "joints between two conductors", "design": {"substrate": "TiTe2", "film": "CaAg", "fit": 1}, "method": "One abrupt interface between two stoichiometric slabs in vacuum, at 0 K, with the film strained to the substrate. Indices are on the axes of each space group's standard setting. Each crystal was relaxed beforehand in r²SCAN+rVV10 in VASP. The learned potential PET-MAD ranked its faces and endings, and with D3 chose the arrangement, and but for magnetic metals and some other magnets set the film's thinning and inner displacements and each slab's far face, which DFT holds as they are. r²SCAN+rVV10 in our DFT code (PAW, 480 eV, dipole correction) relaxed up to 6 Å on each side of the interface, and the same atoms of each slab alone, for up to three pairs of endings. The values are those of the pair with the highest work of separation less the cost of its two cuts, which is the potential's less what the bare slabs gain in DFT.", "check_against_measurements": {"summary": "The works were compared with published values for 30 pairs. The 6 pairs of solid elements, whose values rest on estimated surface energies, were 0.27 J/m² off (root mean square), but the 24 of a metal on a carbide, nitride or boride, mostly measured as liquid drops and then raised by 28% (the median by which the solid metals' calculated surface energies exceed their liquids' measured surface tensions), were 1.3 J/m² too high on average, and their differences hardly beat predicting none (1.15 against 1.26 J/m²). The work functions of 41 faces, nearly all of elements, were 0.31 eV off, and 0.11 eV too low on average. Works between other compounds, and the distance, are unchecked. About a fifth of the library was added after this comparison: most of its magnets, ordered alloys and semimetals, every crystal of over 24 atoms, and those with Pr, Nd or a noble gas.", "properties": {"work of separation": {"bar": "missed, with an error in a change of 1.18 J/m², against a bar of 0.45 and 1.44 for predicting no change", "least_change_taken_as_resolved": "1.45 J/m²"}, "contact potential": {"bar": "missed, with an error in a change of 0.41 eV, against a bar of 0.30 and 0.82 for predicting no change", "least_change_taken_as_resolved": "0.45 eV"}}}, "warnings": ["Nothing tests how far the two crystals would react in time, or whether this interface could be grown. Other faces, endings or oxygen contents can give very different values."], "substrate": {"formula": "TiTe2", "space_group": "P-3m1", "lattice_lengths_A": [3.782, 3.782, 6.66], "face": "(0001)", "cells_in_the_ending": 1, "outer_planes_before_relaxing": "Te, Ti at 1.7 Å", "on_the_relaxed_bare_face": "each element's outermost atom lies at a depth of 0.0 Å for Te and 1.7 Å for Ti", "bare_work_function_eV": 5.02}, "film": {"formula": "CaAg", "space_group": "Cmcm", "lattice_lengths_A": [3.979, 11.276, 4.695], "face": "(001)", "cells_in_the_ending": 1, "outer_planes_before_relaxing": "CaAg, CaAg at 2.3 Å", "on_the_relaxed_bare_face": "each element's outermost atom lies at a depth of 0.0 Å for Ca and 0.0 Å for Ag", "note": "The lattice lengths are the unstrained crystal's, and the bare levels the strained film's.", "bare_work_function_eV": 3.2}, "fit": "5 cells of CaAg(001) on 9 of TiTe₂(0001), with [010] along [11-20], in 111.5 Å² and 104 atoms; the film is strained by +0.6% and −1.2% in the plane and +0.1% along its normal", "values": {"work_of_separation_J_per_m2": 1.21, "shortest_distance_across_A": 2.79, "contact_potential_eV": -1.83}, "standard_errors": {}, "definitions": {"work_of_separation_J_per_m2": "The energy to part the interface into two relaxed slabs, with the film still strained.", "shortest_distance_across_A": "The shortest distance between an atom of the substrate and one of the film.", "contact_potential_eV": "The film's work function less the substrate's, on the bare faces that join."}, "search": ["the learned potential PET-MAD, with D3's dispersion, relaxed 32 placings, and has a work of separation of 1.34 J/m² for this one", "TiTe₂ ends, before relaxing and in one cell of its face, in Te, Ti at 1.7 Å", "CaAg ends, before relaxing and in one cell of its face, in CaAg, CaAg at 2.3 Å"], "other_endings": [], "bonding": "shortest distance across 2.79 Å (Ag–Te, the film's atom first); contacts within 1.17 times their covalent radii and 0.7 Å of both atoms' shortest: Ag–Te 6.3 per nm² at 2.79–3.30 Å, Ca–Te 9.9 per nm² at 2.99–3.36 Å", "structure": {"cell_A": [[11.347, 0.0, 0.0], [-5.673, 9.827, 0.0], [0.0, 0.0, 35.84]], "symbols": "Te Ti Te Te Ti Te Te Ti Te Te Ti Te Te Ti Te Te Ti Te Te Ti Te Te Ti Te Te Ti Te Te Ti Te Te Ti Te Te Ti Te Te Ti Te Te Ti Te Te Ti Te Te Ti Te Te Ti Te Te Ti Te Ca Ag Ca Ag Ca Ag Ca Ag Ca Ag Ca Ag Ca Ag Ca Ag Ca Ag Ca Ag Ca Ag Ca Ag Ca Ag Ca Ag Ca Ag Ca Ag Ca Ag Ca Ag Ca Ag Ca Ag Ca Ag Ca Ag Ca Ag Ca Ag Ca Ag", "substrate_atoms": 54, "positions_from_the_learned_potential_A": [[1.88, 1.09, 7.04], [5.66, 9.81, 8.76], [-0.01, 2.18, 10.47], [1.9, 1.11, 13.64], [0.03, 0.02, 15.3], [0.03, 2.16, 17.1], [-0.01, 4.36, 7.04], [9.44, 3.26, 8.76], [-1.9, 5.46, 10.47], [-0.04, 4.35, 13.63], [9.44, 3.19, 15.35], [-1.86, 5.38, 17.03], [-1.9, 7.64, 7.04], [7.55, 6.54, 8.76], [-3.79, 8.73, 10.47], [-1.93, 7.66, 13.64], [7.54, 6.55, 15.37], [-3.79, 8.75, 17.12], [5.67, 1.09, 7.04], [-1.9, 9.81, 8.76], [3.77, 2.18, 10.47], [5.65, 1.1, 13.63], [3.78, 0.0, 15.35], [3.78, 2.28, 17.02], [3.78, 4.36, 7.04], [1.88, 3.26, 8.76], [1.88, 5.46, 10.47], [3.76, 4.36, 13.62], [1.84, 3.3, 15.32], [1.81, 5.53, 17.02], [1.88, 7.64, 7.04], [-0.01, 6.54, 8.76], [-0.01, 8.73, 10.47], [1.9, 7.62, 13.6], [-0.02, 6.58, 15.27], [-0.01, 8.72, 17.04], [9.45, 1.09, 7.04], [1.88, 9.81, 8.76], [7.56, 2.18, 10.47], [9.46, 1.06, 13.62], [1.86, 9.79, 15.27], [7.47, 2.1, 17.03], [7.56, 4.36, 7.04], [5.66, 3.26, 8.76], [5.67, 5.46, 10.47], [7.59, 4.37, 13.65], [5.68, 3.32, 15.29], [5.69, 5.46, 17.11], [5.67, 7.64, 7.04], [3.77, 6.54, 8.76], [3.77, 8.73, 10.47], [5.69, 7.64, 13.64], [3.81, 6.52, 15.31], [3.83, 8.74, 16.96], [-2.57, 6.7, 28.8], [5.59, 6.7, 28.78], [6.29, 4.73, 26.54], [-1.87, 4.74, 26.54], [-2.63, 6.71, 24.23], [5.51, 6.69, 24.23], [6.32, 4.71, 21.87], [-1.8, 4.79, 21.8], [-2.86, 6.78, 19.53], [5.44, 7.07, 19.63], [3.1, 4.73, 28.8], [-0.08, 4.73, 28.78], [0.61, 2.77, 26.54], [3.8, 2.77, 26.54], [3.04, 4.74, 24.23], [-0.16, 4.72, 24.23], [0.68, 2.81, 21.81], [3.88, 2.75, 21.8], [3.44, 4.62, 19.39], [0.07, 5.26, 19.54], [8.78, 2.77, 28.8], [5.59, 2.77, 28.78], [6.29, 0.8, 26.54], [9.48, 0.81, 26.54], [8.71, 2.78, 24.23], [5.51, 2.76, 24.23], [6.26, 0.8, 21.98], [9.51, 0.91, 21.83], [9.22, 2.94, 19.34], [5.84, 2.56, 19.57], [3.1, 0.8, 28.8], [-0.08, 0.8, 28.78], [6.29, 8.66, 26.54], [-1.87, 8.67, 26.54], [3.04, 0.81, 24.23], [-0.16, 0.79, 24.23], [6.25, 8.68, 22.04], [-1.9, 8.62, 21.94], [3.14, 0.67, 19.53], [-0.09, 0.44, 19.57], [3.1, 8.66, 28.8], [-0.08, 8.66, 28.78], [0.61, 6.7, 26.54], [3.8, 6.7, 26.54], [3.04, 8.67, 24.23], [-0.16, 8.65, 24.23], [0.65, 6.66, 22.08], [3.82, 6.64, 21.88], [2.78, 8.71, 19.76], [-0.21, 8.41, 19.79]], "relaxed_positions_A": [[1.88, 1.09, 7.04], [5.66, 9.81, 8.76], [-0.01, 2.18, 10.47], [1.9, 1.11, 13.66], [0.03, 0.03, 15.31], [0.02, 2.18, 17.09], [-0.01, 4.36, 7.04], [9.44, 3.26, 8.76], [-1.9, 5.46, 10.47], [-0.05, 4.35, 13.65], [9.43, 3.2, 15.33], [-1.88, 5.38, 17.03], [-1.9, 7.64, 7.04], [7.55, 6.54, 8.76], [-3.79, 8.73, 10.47], [-1.94, 7.66, 13.67], [7.52, 6.56, 15.37], [-3.79, 8.75, 17.14], [5.67, 1.09, 7.04], [-1.9, 9.81, 8.76], [3.77, 2.18, 10.47], [5.65, 1.1, 13.66], [3.76, -0.01, 15.35], [3.78, 2.27, 17.03], [3.78, 4.36, 7.04], [1.88, 3.26, 8.76], [1.88, 5.46, 10.47], [3.76, 4.37, 13.66], [1.84, 3.31, 15.32], [1.8, 5.53, 17.01], [1.88, 7.64, 7.04], [-0.01, 6.54, 8.76], [-0.01, 8.73, 10.47], [1.9, 7.62, 13.64], [-0.03, 6.58, 15.28], [-0.01, 8.72, 17.04], [9.45, 1.09, 7.04], [1.88, 9.81, 8.76], [7.56, 2.18, 10.47], [9.45, 1.06, 13.64], [1.87, 9.79, 15.29], [7.48, 2.1, 17.03], [7.56, 4.36, 7.04], [5.66, 3.26, 8.76], [5.67, 5.46, 10.47], [7.58, 4.38, 13.68], [5.68, 3.31, 15.3], [5.68, 5.46, 17.13], [5.67, 7.64, 7.04], [3.77, 6.54, 8.76], [3.77, 8.73, 10.47], [5.68, 7.64, 13.67], [3.81, 6.53, 15.33], [3.83, 8.74, 16.98], [-2.59, 6.69, 28.83], [5.57, 6.69, 28.8], [6.27, 4.72, 26.57], [-1.89, 4.73, 26.57], [-2.65, 6.7, 24.25], [5.49, 6.68, 24.25], [6.31, 4.71, 21.89], [-1.8, 4.78, 21.81], [-2.87, 6.77, 19.53], [5.43, 7.07, 19.65], [3.08, 4.72, 28.83], [-0.1, 4.72, 28.8], [0.6, 2.76, 26.57], [3.78, 2.76, 26.57], [3.02, 4.74, 24.25], [-0.18, 4.71, 24.25], [0.67, 2.81, 21.82], [3.89, 2.76, 21.8], [3.45, 4.62, 19.36], [0.07, 5.27, 19.58], [8.76, 2.76, 28.83], [5.57, 2.76, 28.8], [6.27, 0.79, 26.57], [9.46, 0.8, 26.57], [8.69, 2.77, 24.25], [5.49, 2.75, 24.25], [6.26, 0.8, 22.0], [9.53, 0.92, 21.84], [9.23, 2.95, 19.34], [5.85, 2.56, 19.59], [3.08, 0.79, 28.83], [-0.1, 0.79, 28.8], [6.27, 8.65, 26.57], [-1.89, 8.66, 26.57], [3.02, 0.8, 24.25], [-0.18, 0.78, 24.25], [6.24, 8.68, 22.06], [-1.9, 8.62, 21.94], [3.14, 0.67, 19.53], [-0.1, 0.43, 19.58], [3.08, 8.66, 28.83], [-0.1, 8.65, 28.8], [0.6, 6.69, 26.57], [3.78, 6.69, 26.57], [3.02, 8.67, 24.25], [-0.18, 8.65, 24.25], [0.64, 6.67, 22.11], [3.82, 6.63, 21.89], [2.78, 8.71, 19.78], [-0.21, 8.4, 19.79]], "largest_force_eV_per_A": 0.021}, "run_times": ["structure search with the learned potential PET-MAD and D3 (104 atoms): 98 s on 16 vCPUs (AMD EPYC).", "r²SCAN+rVV10 relaxation of a slab in our DFT code, 2 runs (54 to 104 atoms): 89 to 203 s each on 16 vCPUs (Intel Xeon).", "r²SCAN+rVV10 single point of a slab in our DFT code, 2 runs (54 to 104 atoms): 67 to 320 s each on 16 vCPUs (Intel Xeon).", "r²SCAN+rVV10 relaxation of a slab in our DFT code (50 atoms): 186 s on 16 vCPUs (Intel Xeon).", "r²SCAN+rVV10 single point of a slab in our DFT code (50 atoms): 262 s on 16 vCPUs (Intel Xeon)."]}